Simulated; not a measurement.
{"formula": "Ga2O3", "space_group": "C2/m", "property": "point defect", "of": {"defect": "Al on Ga's site", "site": ["Ga", "4i", 0.0905, 0, 0.2948]}, "method": {"name": "r²SCAN supercell at one k-point, searched from several starting structures in PBEsol, corrected for its size, and set against HSE06's band edges, with the energies of the states that are stable or nearly so from a larger supercell of 160 atoms", "program": "VASP 6.6.1, with our DFT code for the band edges and the permittivity, and pydefect 0.10.1 for the correction", "known_error": "This sort of defect wasn't checked systematically, but donors' levels deeper than 0.1 eV were 0.4 eV from measured ones on average, and anion vacancies' 0.6 eV; formation energies were 0.5 eV off for Schottky and Frenkel pairs, nearly all in halides, and a like calculation of neutral oxygen vacancies was 0.8 eV off; those tests had no larger supercell."}, "notes": ["O₂ is taken as no richer than at 1000 K and 1 bar, and all else is at 0 K.", "An electron that might trap itself beside it wasn't sought. Only the nearest neighbours are listed, so longer bonds may be left out. An element's sites are numbered in the order in which the structure lists them. HSE06 often makes so wide a gap too narrow, by a few tenths of an eV or, in the widest, by over 2 eV, so levels may lie further from one edge or both than is given, and one just inside the true gap may be missed. The edges' error also passes into the formation energies of charged states, and of those with a shallow or localised carrier.", "The remaining notes are on the crystal's structure and ground state.", "The gap in r²SCAN is typically 20 to 30% too narrow, by our tests."], "caution": "Some of these results are doubtful; see the notes after them.", "structure": {"cell": {"a": 12.255, "b": 3.039, "c": 5.808, "beta": 103.81}, "sites": [["Ga", "4i", 0.0905, 0, 0.2948], ["Ga", "4i", 0.3413, 0, 0.1855], ["O", "4i", 0.1642, 0, 0.6092], ["O", "4i", 0.1733, 0, 0.0635], ["O", "4i", 0.4963, 0, 0.7562]], "relaxed_in": "r²SCAN", "starting_structure": "a measured one from the Crystallography Open Database"}, "values": {"host_band_gap_eV": 4.18, "stable_charges": [0], "transition_levels": [], "formation_energy_with_fermi_level_at_valence_band_top_eV": {"0": 0.01}, "formation_energy_with_fermi_level_in_mid_gap_eV": 0.01, "growth_for_these_energies": {"favours_the_defect": "most", "chemical_potentials_from_elements_at_0_K_eV": {"Al": -3.23, "Ga": -0.18}, "in_equilibrium_with": ["solid Al₂O₃ from the Materials Project"]}}, "ground_state": {"method": "r²SCAN", "program": "our DFT code", "energy_above_hull_meV_per_atom": 0, "magnetic_order": "none"}, "notes_on_the_results": {"notes": ["Charges from +2 to −2 were calculated, in a supercell of 80 atoms whose images lie 9.5 Å apart. There, at one mean-value k-point, away from Γ, VASP relaxed 55 defect structures with PBEsol, and then, with r²SCAN, the best at each charge that the defect held. A relaxation stops, often at its first step in the second functional, once it is predicted to gain under 4 meV more in the first or 8 meV in the second, and that gain is counted. One that runs out of steps may have up to 50 meV left. The size correction (after Kumagai and Oba) uses a static permittivity of 10.0 to 12.4 by axis. Each of two sites of Ga had its own search through the charges. The numbers here are for the site Ga1, on which the defect costs least in r²SCAN, to within 0.1 eV, in mid-gap.", "Aligned by the mean electrostatic potential, HSE06's valence-band top lies 0.85 eV below r²SCAN's, and its conduction-band bottom 0.33 eV above r²SCAN's, whose gap is 3.00 eV with the supercell's settings. Unless it is said below, a deep level stays put while those edges move, so its depth changes by that edge's shift.", "With r²SCAN, VASP also relaxed the states that are stable or nearly so in a larger supercell, of 160 atoms whose images lie 12.2 Å apart, and corrected them likewise. That changed their energies by +0.01 eV at +1 with the hole trapped and 0.00 eV at 0. The results include those changes, while the structures, the relaxation that follows a capture and any other state's energy are the first cell's. Counting from the valence-band top, the first cell alone gave (+1/0) at 0.61 eV. Not all of that is settled.", "At a charge of 0, it has 4 O at 1.77 to 1.80 Å, where Ga had 4 O at 1.83 to 1.87 Å. At a charge of +1 the defect has the localised hole. 78% of its orbital is on one O. The O's bond to Al, of 1.77 Å, lengthens by 0.09 Å, and its 2 bonds to Ga, of 1.95 Å, lengthen by 0.15 Å.", "The following capture's numbers are only for information, and aren't settled, since the energy of one of its two charges isn't. At a charge of +1 the defect can capture an electron from the conduction-band bottom, which frees 3.58 eV. The atoms then move, by 2.0 amu^½ Å in mass-weighted distance, and give 1.13 eV to phonons, so the emission peaks at 2.45 eV. Of that relaxation, 0.35 eV is the correction for the cell's size, mostly for the ions' polarisation beyond it. The motion and its forces are only those within the cell. By the forces that set off that motion, the phonons' mean energy is 59 meV, and so the Huang–Rhys factor is 19. That makes the band 0.61 eV wide at half its height in the cold, and 0.67 eV at 300 K. The two states' parabolas cross 1.3 eV up, which is the classical barrier to capture without light. Any error in HSE06's gap passes into these energies.", "The levels on the other site are only for information, and are from r²SCAN's energies in the first supercell, counted from HSE06's valence-band top. On Ga2 it costs 0.07 eV less in mid-gap, and has (+1/0) at 0.65 eV.", "A hole traps itself beside it by 0.60 eV, and in the perfect crystal by 0.67 eV, so the defect hardly binds it, and the energy and levels at a charge of +1 aren't counted.", "These numbers aren't settled, and are only for information. With the Fermi level at the valence-band top, the formation energy came out at 0.55 eV at a charge of +2 and −0.58 eV at +1. A localised carrier's energy is from an orbital of the distorted cell without it, and moves with its band edge from r²SCAN to HSE06. Counted from the valence-band top, the runs put the level (+1/0) at 0.60 eV."]}, "run_times": {"this_property": ["Our DFT code, r²SCAN single point (10 atoms, 96 k-points): 14 s on 4 vCPUs (Intel Xeon).", "Our DFT code, HSE06 single point with band energies (10 atoms, 72 k-points, bands at 5 k-points): 32 s on 16 vCPUs (Intel Xeon).", "Our DFT code, r²SCAN single point with band energies (10 atoms, 200 k-points, bands at 4 k-points): 5 s on 4 vCPUs (Intel Xeon).", "Our DFT code, r²SCAN DFPT Γ-point phonons, permittivity and Born charges with their ground state (10 atoms, 96 k-points, further k-points of its own for the field's response): 20 s on 16 vCPUs (Intel Xeon).", "pydefect, finite-size charge corrections, 67 runs: 2 to 4 s each on 4 vCPUs, summing to 3.1 min.", "Its runs, timed or not, include those on the perfect crystal, and any on an element, but not those behind its hull of competing phases."]}}